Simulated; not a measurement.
{"formula": "Th7Rh3", "space_group": "P6_3mc", "property": "relaxed structure and ground state", "method": {"name": "rev-vdW-DF2", "program": "VASP 6.6.1", "in_general": "The crystal is relaxed with density functional theory in VASP, a plane-wave PAW code, using rev-vdW-DF2, a nonlocal van der Waals functional, with spin. DFT starts from a learned potential's guess (PET-MAD or PET-OMat) where that lies near the starting structure, and from the starting structure too where the guess goes far. A few collinear magnetic orders are tried wherever a moment survives, and the relaxation keeps the starting symmetry unless such an order lowers it. All this is at 0 K, for perfectly ordered crystals, without zero-point energy, spin–orbit coupling or a Hubbard U. VASP gives the energies, forces and stresses, and our own optimiser moves the atoms and the cell, with the stress corrected for the finite cutoff."}, "notes": ["Thorium has no stable isotope, so this crystal is radioactive."], "values": {"volume_Å3_per_atom": 26.96, "density_g_per_cm3": 11.91, "formation_energy_eV_per_atom": -0.571, "band_gap_eV": 0.0, "magnetic_order": "none"}, "structure": {"cell": {"a": 9.98, "c": 6.252}, "sites": [["Th", "2b", "1/3", "2/3", 0], ["Th", "6c", 0.1276, 0.8724, 0.1812], ["Th", "6c", 0.4575, 0.5425, 0.4722], ["Rh", "6c", 0.1863, 0.8137, 0.7335]], "relaxed_in": "rev-vdW-DF2", "starting_structure": "a measured one from the Crystallography Open Database", "before_relaxation": {"space_group": "P6_3mc", "cell": {"a": 10.028, "c": 6.293}, "sites": [["Th", "2b", "1/3", "2/3", 0], ["Th", "6c", 0.126, 0.874, 0.19], ["Th", "6c", 0.456, 0.544, 0.47], ["Rh", "6c", 0.185, 0.815, 0.75]]}}, "measured": ["Measured at an unlisted temperature: a = 10.028 Å and c = 6.293 Å (Ferro and Rambaldi, Acta Crystallographica 14, 1094, 1961; COD 2310902). The relaxed volume is 1.6% smaller. In the measured cell, the relaxed fractional coordinates put every atom within 0.07 Å of its measured place."], "notes_on_the_results": {"notes": ["Relaxed Th₇Rh₃: space group P6_3mc, 20 atoms in the primitive cell, 26.96 Å³ per atom, 11.91 g/cm³", "Neighbours: Th1 has 3 Rh at 3.04 Å and 12 Th at 3.62 to 3.94 Å. Th2 has 4 Rh (2 at 2.87, 1 at 2.98 and 1 at 3.60 Å) and 11 Th at 3.60 to 3.83 Å. Th3 has 4 Rh (2 at 2.88 and 2 at 3.55 Å, the nearest two 100° apart) and 11 Th at 3.45 to 3.94 Å. Rh has 9 Th (6 at 2.87 to 3.04 and 3 at 3.55 to 3.60 Å).", "Formation energy: −0.571 eV per atom, from fcc Th (space group Fm-3m) and fcc Rh (space group Fm-3m).", "Magnetism: no moments. No lower state came from starting with parallel spins.", "Band gap (rev-vdW-DF2): none, so it is a metal. The density of states at the Fermi level, averaged over about 0.1 eV, is 1.17 per eV per atom."]}, "run_times": {"this_calculation": ["VASP, rev-vdW-DF2 single point, 4 runs (20 atoms): from 2.3 min (12 k-points, spin-polarised, light settings) to 8.0 min (112 k-points) on 32 vCPUs, summing to 19 min.", "The learned potential PET-OMat, finite-difference Hessian to precondition DFT's relaxation (20 atoms): 12 s on 4 vCPUs (AMD EPYC).", "VASP, rev-vdW-DF2 relaxation (20 atoms, 45 k-points, 5 steps): 19 min on 32 vCPUs (AMD EPYC).", "VASP, rev-vdW-DF2 single point with band energies (20 atoms, 112 k-points, bands at 52 k-points): 12 min on 32 vCPUs (Intel Xeon).", "Together these used 27 vCPU-hours."]}}